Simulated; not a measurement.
{"formula": "Y2Pt4Ge3Si", "space_group": "P-4m2", "property": "plasma frequency and Fermi velocity", "method": {"name": "r²SCAN", "program": "The DFT code and BoltzTraP2 26.3.1", "known_error": "In our tests on 28 metals, its plasma frequencies missed the measured ones by 13% in the median and were mostly too high, most of all in the magnets Fe and FeSn, at 1.7 and 2.6 times the measured."}, "notes": ["BoltzTraP2 interpolated the bands from 1792 irreducible k-points. The sums over the Fermi surface are at 300 K, without spin–orbit coupling. The plasma frequency is Drude's, unscreened. All electrons are taken to have one mean free path λ, which isn't calculated. Correlations that make electrons heavier are left out."], "structure": {"cell": {"a": 4.264, "c": 9.958}, "sites": [["Y", "2g", 0, 0.5, 0.2536], ["Pt", "1a", 0, 0, 0], ["Pt", "1b", 0.5, 0.5, 0], ["Pt", "2g", 0, 0.5, 0.6201], ["Ge", "1c", 0.5, 0.5, 0.5], ["Ge", "2g", 0, 0.5, 0.8647], ["Si", "1d", 0, 0, 0.5]], "relaxed_in": "r²SCAN", "starting_structure": "a calculated one from the Alexandria database"}, "values": {"plasma_frequency_eV": 4.85, "rms_fermi_velocity_1e5_m_per_s": 5.93, "resistivity_times_mean_free_path_1e-16_ohm_m2": 13.0, "lowest_plasma_frequency_eV": 3.69, "highest_plasma_frequency_eV": 5.34, "resistivity_times_mean_free_path_along_best_axis_1e-16_ohm_m2": 10.8, "resistivity_times_mean_free_path_along_worst_axis_1e-16_ohm_m2": 21.6}, "ground_state": {"method": "r²SCAN", "program": "dft", "energy_above_hull_meV_per_atom": 20, "magnetic_order": "none"}, "notes_on_the_results": {"notes": ["The plasma frequency is 5.34 eV in the ab plane and 3.69 along c, with a root mean square of 4.85. On their own k-mesh, these sums have 0.46 states per eV and atom at the Fermi level.", "The resistivity times λ is 10.8 × 10⁻¹⁶ Ω m² in the ab plane and 21.6 along c, with a harmonic mean of 13.0."]}, "run_times": {"this_property": ["r²SCAN single point with band energies (10 atoms, 256 k-points, bands at 50 k-points): 23 s on 4 vCPUs (AMD EPYC).", "r²SCAN single point with band energies, 9 runs (10 atoms, 256 k-points): from 14 s (bands at 126 k-points) to 39 s (bands at 896 k-points) on 16 vCPUs (AMD EPYC), summing to 4.1 min.", "BoltzTraP2, band interpolation and Boltzmann transport, 5 runs (10 atoms, 6 bands): from 6 s (50 irreducible k-points) to 36 s (1,792 irreducible k-points) on 4 vCPUs (AMD EPYC), summing to 66 s.", "Together these used 72 vCPU-minutes."]}}